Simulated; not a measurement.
{"formula": "C6H12Cl4Hg2N4", "space_group": "Fddd", "property": "refractive index and optical absorption", "method": {"name": "r²SCAN+rVV10 by independent particles, moved to HSE06's gap, without excitons, local fields, phonons or spin–orbit coupling", "program": "dft", "known_error": "In our tests on 54 crystals with direct gaps over 1.2 eV, it missed the refractive index measured below the gap by 3% on average, while Abbe numbers were about a quarter too high, and absorption near the edge was often only half the measured."}, "notes": ["Local fields would lower the index and the absorption most for light polarised perpendicular to its layers. In our tests on four layered semiconductors, that index less the one within the layers was 0.2 to 0.6 too high, so a large birefringence may be half the real one, and a small one many times too small or of the wrong sign. If p, d or f levels of Hg form a band edge, spin–orbit coupling mixes them, which can brighten a weak or forbidden transition, though not one that parity forbids, and can shrink the spread between polarisations.", "The onsets share the error of HSE06's gap. In our tests on 150 semiconductors to which it gave 1 to 4 eV, HSE06 missed the measured gap by 0.3 eV on average, and was up to about 1 eV too narrow in ionic ones.", "The remaining notes are on the crystal's structure and ground state.", "The gap in r²SCAN+rVV10 is typically 20 to 30% too narrow, by our tests."], "values": {"refractive_index_at_long_wavelengths": 1.84, "electronic_permittivity": 3.37, "refractive_index_at_589_nm": 1.88, "refractive_index_at_589_nm_by_polarisation": {"along a": 1.95, "along b": 1.84, "along c": 1.83}, "birefringence_at_long_wavelengths": 0.11, "birefringence_at_589_nm": 0.12, "abbe_number": 29, "onset_of_direct_absorption_at_1_per_μm_eV": 4.01, "onset_above_band_gap_eV": 0.27, "onset_of_direct_absorption_at_10_per_μm_eV": 4.48, "direct_absorption_at_589_nm_per_μm": 0, "efficiency_of_an_ideal_solar_cell_0.5_μm_thick_by_direct_absorption_percent": 0.0}, "structure": {"origin_choice": 2, "cell": {"a": 7.467, "b": 10.718, "c": 31.183}, "sites": [["Hg", "16g", 0.125, 0.125, 0.2913], ["C", "16e", 0.3972, 0.125, 0.125], ["C", "16f", 0.125, 0.4682, 0.125], ["C", "16g", 0.125, 0.125, 0.5705], ["N", "32h", 0.0098, 0.045, 0.6527], ["H", "32h", 0.0634, 0.3164, 0.3954], ["H", "32h", 0.0408, 0.0661, 0.5502], ["H", "32h", 0.0406, 0.3402, 0.6453], ["Cl", "32h", 0.076, 0.2971, 0.0347]], "relaxed_in": "r²SCAN+rVV10", "starting_structure": "a measured one from the Crystallography Open Database"}, "ground_state": {"method": "r²SCAN+rVV10", "program": "dft", "energy_above_hull_meV_per_atom": 260, "magnetic_order": "none"}, "notes_on_the_results": {"notes": ["Every transition is moved up by 0.96 eV, which makes the least direct gap 3.77 eV, as in HSE06. The band gap in HSE06 is 3.75 eV, and without phonons nothing is absorbed between the two.", "The transition across r²SCAN+rVV10's least direct gap, at Γ, is forbidden or nearly so: its Kane energy 2|p|²/m is under 0.01 eV. The first transition at that point whose mean Kane energy is 1 eV or more lies 0.89 eV higher.", "Some polarisation reaches 1 per μm at 3.99 eV, and at 4.09 eV all of them do, a spread of 0.10 eV. By axis, it is first reached at 4.09 eV along a, 4.00 eV along b and 3.99 eV along c.", "Up to 11 eV, the mean ε₂, smoothed by 0.1 eV, has peaks of 1.7 at 4.8 eV, 1.1 at 5.4 eV, 3.6 at 7.2 eV and 2.7 at 9.1 eV."]}, "run_times": {"this_property": ["HSE06 single point with band energies (56 atoms, 15 k-points, bands at 6 k-points): 84 s on 16 vCPUs (Intel Xeon).", "r²SCAN+rVV10 single point with independent-particle optics (56 atoms, 35 k-points, 269 bands, k·p interpolation between the k-points): 84 s on 16 vCPUs (Intel Xeon).", "r²SCAN+rVV10 single point with independent-particle optics (56 atoms, 35 k-points, 1 k-point for the optics, 81 empty bands): 47 s on 16 vCPUs (Intel Xeon).", "Together these used 57 vCPU-minutes."]}}